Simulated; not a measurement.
{"property": "core-level binding energies and their shifts (XPS)", "surface": "hydroxylated monoclinic HfO₂(-111), with 2.3 terminal OH, 2.3 bridging OH and 2.3 H₂O per nm²", "species": "Hhfac (hexafluoroacetylacetone (enol)), adsorbed whole. 1 of its C is bonded to 1 O of the surface; 1 of its C is bonded to 1 Hf of the surface. It accepts 2 hydrogen bonds. Within the slab 1 Hf–O and 1 O–H bonds opened and 1 Hf–O and 1 O–H bonds formed.", "structure_from": "r²SCAN+rVV10 in our DFT code relaxed it, after a search with a learned potential. It's the lowest structure found in which the adsorbate stays whole, but the search also met a lower product of a reaction. In that functional it lies at -0.93 eV from the clean slab and the free adsorbate.", "series": ["Core levels after adsorption of Hhfac on monoclinic HfO₂(-111), changing how the surface is ended"], "slab": "The slab was cut from the bulk crystal, with 3 trilayers, of which the lowest is held. Water was partly split on it, at places that were sought with the learned potential PET-MAD and ranked in r²SCAN+rVV10. Its back has the same ending, which is held too. Here its cell has 26 H, 86 O, 36 Hf, 5 C and 6 F in all, on 1.31 nm², which makes 0.76 of the added species per nm².", "definition": "A binding energy is the energy that takes one electron out of that atom's core shell, with the other electrons relaxed and the nuclei held, as in the main line of an X-ray photoelectron spectrum (XPS). It counts from the clean face's vacuum level, with the substrate's own lines held where they are on the clean face, as spectra are aligned in practice. A measured spectrum counts from the sample's Fermi level, and so lies several eV lower, so it's the distances between the lines here, the substrate's included, that compare with one. A shift is this line less the other, so that a positive one is a higher binding energy. Its initial-state part is the change in the depth of the shell's Kohn–Sham level without a hole, and its final-state part is the rest, which is negative where the hole is better screened. Satellites, multiplets and vibrations are left out.", "method": "Plane-wave PAW DFT in VASP 6.6.1, in r²SCAN, HSE06 and PBEsol, all on that one structure, with a cutoff of 450 eV, real-space projectors, Gaussian smearing of 0.05 eV, the Γ point, and the Coulomb kernel cut off across the vacuum. The PAW files are H, O, Hf_sv_GW, C and F. Each energy is the difference of two self-consistent total energies, with and without the hole (ΔSCF). The hole is spherical and has no spin, and the rest of the core is frozen. The runs have no spin. The electron leaves the slab. Our own classical correction turns the thin slab, with a hole in every cell, into a thick solid with one hole. It treats the hole as a charge in a layered dielectric (after Komsa and Pasquarello, Phys. Rev. Lett. 110, 095505, 2013), whose permittivity is the slab's own answer to a field in r²SCAN. With a hole the bands' fillings are held, with few or no empty bands, so VASP's warnings of too few bands and of their order are expected. The energy is minimised until a step gains under 3 meV, or for at most 16 steps (twice, if those still gain over 30), in PBEsol from the ground state's orbitals, and then in each other functional from the last one's. That aims at the state which grows out of the ground state, though where the hole pulls an empty level down, electrons can drift into it. Charges are Bader's, from critic2, and count the hole's own. They're only a rough guide to a shift, since a hole makes its atom's basin swell, and the border between two atoms of one element moves easily. So a species' gain of Bader electrons overstates what the hole draws from the slab, most of all where its atom is bonded to the surface. A bond here is a distance within about 0.4 Å of the sum of two covalent radii.", "scale": "The calculation gives only differences, so each functional is made to match one measured line of each element, which no shift depends on: C 1s at 290.84 eV in CH4 gas (as given by Wang and Chong, 2025); F 1s at 694.31 eV in HF gas (as given by Beach, 1985); O 1s at 539.9 eV in H2O gas (as given by Ozaki et al., 2016); Hf 4f7/2 at 14.2 eV from the Fermi level in hafnium (as given by the X-Ray Data Booklet), with HSE06 made to match r²SCAN on HfCl4 gas instead. ", "known_errors": "Our lab check was on OH, water and small molecules on oxides, half of them on TiO₂. r²SCAN missed 14 measured shifts between two lines of one element in one sample by 0.30 eV on average, or 11% of their mean size (HSE06 by 0.31 eV and PBEsol by 0.29 eV), and by 1.1 at most, and had the right sign in 14 of the 14 of 0.2 eV or more. It missed 4 distances between lines of unlike elements by 0.34 eV on average, or 0.16% (HSE06 by 0.26 eV and PBEsol by 0.53 eV), and by 0.5 at most. That met our own marks. It had no case like this one, with such a species on this sort of substrate, so these values' errors may be larger. A transition metal's own line in a compound is less sure: r²SCAN missed 6 measured shifts of Ti, Cr, Fe and Co between gases by 0.45 eV on average, or 18% (HSE06 by 0.30 eV). The scale of Hf is set in a metallic crystal, and carries over to other materials less well. On such scales r²SCAN's binding energies of gases were off from measurements by -0.1 to +0.1 eV for Sn, -1.2 to -0.3 eV for Ti, -1.1 to -0.3 eV for Cr, +0.3 to +0.4 eV for Fe and +0.2 to +0.9 eV for Co (at most 0.3%), and no other element was tested. A distance between such a line and another element's has that error too, and shifts between like compounds should be surer. On the molecules by which we chose the PAW files, r²SCAN's shifts differed on average from those of all-electron PySCF, whose whole core relaxes, by 0.05 eV for C (1%; 10 molecules; 0.03 eV in the final-state part alone), 0.03 eV for F (3%; 8 molecules; 0.01 eV in the final-state part alone), 0.03 eV for O (2%; 8 molecules; 0.05 eV in the final-state part alone) and 0.04 eV for Hf (2%; 3 molecules; 0.25 eV in the final-state part alone). In tests on a few insulators and semiconductors, a line moved by 0.03 eV on average and 0.16 at most with the holes twice as far apart, at the same coverage (21 holes, in PBEsol); by 0.03 eV on average and 0.10 at most with a thicker slab (9 holes, in PBEsol); by 0.01 eV on average and 0.08 at most with a finer k-mesh (15 holes, in PBEsol); by 0.03 eV on average and 0.13 at most with a cutoff of 600 eV and exact projectors (9 holes, in r²SCAN). Between our thin slabs of one compound, the distance of the substrate's own lines from each other varies by up to about 0.4 eV (0.7 in SrTiO₃). No shift of a surface species from a free molecule was checked against measurements, and such a one also has the error of the face's vacuum level. The lines are for this coverage, and include the field of the species in the other cells. In three PBEsol tests outside metals, a quarter of the coverage moved a line by 0.14 to 0.37 eV, or 14 to 27% of the species' change to the vacuum level. A line also depends on its structure: bonds 0.02 Å shorter moved one molecule's Hf 4f by 0.22 eV.", "not_calculated": "The lines of 1 further sort of atom in or beside the species.", "substrate": {"about": "Its own lines are of a hole on one atom near the clean slab's middle, which is only 5 Å under its outermost atoms, moved by their initial-state shifts to the mean of that element's atoms there.", "binding_energy_eV": {"Hf 4f7/2": {"r²SCAN": 20.85, "HSE06": 20.83, "PBEsol": 20.5}, "O 1s": {"r²SCAN": 534.74, "HSE06": 534.72, "PBEsol": 534.89}}, "standard_deviation_of_those_atoms'_levels_in_r²SCAN_eV": {"Hf": 0.04, "O": 0.27}, "electronic_permittivity_in_the_slab's_middle_in_r²SCAN": 4.5, "change_of_the_vacuum_level_from_the_clean_face's_in_r²SCAN_eV": 0.54}, "lines": [{"line": "C 1s", "atom": "C1", "which_is": "C in Hhfac, bonded to O and 2 C, and to O of the surface", "atoms_like_it_with_itself": 1, "bond_lengths_ang": {"O": [1.41], "C": [1.51, 1.55], "surface O": [1.39]}, "height_over_the_clean_face's_outermost_heavy_atom_ang": 0.4, "binding_energy_eV": {"r²SCAN": 293.42, "HSE06": 293.59, "PBEsol": 293.33}, "shifts": [{"from": "free Hhfac's C bonded to O and 2 C (the one at 294.33 eV in r²SCAN, 1.31, 1.36 and 1.52 Å from its heavy neighbours)", "eV": {"r²SCAN": -0.91, "HSE06": -0.9, "PBEsol": -0.93}, "initial-state_part_in_r²SCAN_eV": 0.08, "final-state_part_in_r²SCAN_eV": -0.99}], "in_r²SCAN": {"bader_charge_without_and_with_the_hole_e": [1.17, 0.03], "species'_gain_of_bader_electrons_with_the_hole": 0.65, "correction_for_the_hole's_images_already_included_eV": 2.7}}, {"line": "F 1s", "atom": "F2", "which_is": "F in Hhfac, bonded to C", "atoms_like_it_with_itself": 6, "bond_lengths_ang": {"C": [1.34]}, "height_over_the_clean_face's_outermost_heavy_atom_ang": 1.4, "binding_energy_eV": {"r²SCAN": 692.69, "HSE06": 692.71, "PBEsol": 692.61}, "shifts": [{"from": "free Hhfac's F bonded to C (the mean of 6 such atoms, at 694.49 eV in r²SCAN, which lie from 694.41 to 694.63)", "eV": {"r²SCAN": -1.8, "HSE06": -1.82, "PBEsol": -1.83}, "initial-state_part_in_r²SCAN_eV": -0.7, "final-state_part_in_r²SCAN_eV": -1.1}], "in_r²SCAN": {"bader_charge_without_and_with_the_hole_e": [-0.66, 0.07], "species'_gain_of_bader_electrons_with_the_hole": 0.11, "range_of_the_like_atoms'_initial-state_shifts_from_this_one_eV": [-0.06, 0.15], "correction_for_the_hole's_images_already_included_eV": 2.84}}, {"line": "O 1s", "atom": "O3", "which_is": "O in Hhfac, bonded to H and C", "atoms_like_it_with_itself": 1, "bond_lengths_ang": {"H": [1.0], "C": [1.41]}, "hydrogen_bonds": ["accepted from O, 1.64 Å from the H", "donated to O, 1.64 Å from the H"], "height_over_the_clean_face's_outermost_heavy_atom_ang": 1.1, "binding_energy_eV": {"r²SCAN": 537.59, "HSE06": 537.61, "PBEsol": 537.58}, "shifts": [{"from": "the substrate's own line", "eV": {"r²SCAN": 2.85, "HSE06": 2.89, "PBEsol": 2.69}, "initial-state_part_in_r²SCAN_eV": 1.4, "final-state_part_in_r²SCAN_eV": 1.45}, {"from": "free Hhfac's O bonded to H and C", "eV": {"r²SCAN": -2.84, "HSE06": -2.8, "PBEsol": -2.82}, "initial-state_part_in_r²SCAN_eV": -1.76, "final-state_part_in_r²SCAN_eV": -1.08}], "in_r²SCAN": {"bader_charge_without_and_with_the_hole_e": [-1.2, -0.72], "species'_gain_of_bader_electrons_with_the_hole": 0.24, "correction_for_the_hole's_images_already_included_eV": 2.75}}, {"line": "C 1s", "atom": "C4", "which_is": "C in Hhfac, bonded to H and 2 C, and to Hf of the surface", "atoms_like_it_with_itself": 1, "bond_lengths_ang": {"H": [1.08], "C": [1.38, 1.51], "surface Hf": [2.57]}, "height_over_the_clean_face's_outermost_heavy_atom_ang": 0.6, "binding_energy_eV": {"r²SCAN": 289.06, "HSE06": 289.12, "PBEsol": 289.13}, "shifts": [{"from": "free Hhfac's C bonded to H and 2 C", "eV": {"r²SCAN": -2.73, "HSE06": -2.72, "PBEsol": -2.68}, "initial-state_part_in_r²SCAN_eV": -1.25, "final-state_part_in_r²SCAN_eV": -1.48}], "in_r²SCAN": {"bader_charge_without_and_with_the_hole_e": [-0.24, -1.27], "species'_gain_of_bader_electrons_with_the_hole": 0.23, "correction_for_the_hole's_images_already_included_eV": 2.72}}, {"line": "O 1s", "atom": "O5", "which_is": "O in Hhfac, bonded to C", "atoms_like_it_with_itself": 1, "bond_lengths_ang": {"C": [1.27]}, "hydrogen_bonds": ["accepted from O, 1.64 Å from the H", "accepted from O, 1.64 Å from the H"], "height_over_the_clean_face's_outermost_heavy_atom_ang": 1.7, "binding_energy_eV": {"r²SCAN": 536.37, "HSE06": 536.31, "PBEsol": 536.41}, "shifts": [{"from": "the substrate's own line", "eV": {"r²SCAN": 1.63, "HSE06": 1.59, "PBEsol": 1.53}, "initial-state_part_in_r²SCAN_eV": 0.76, "final-state_part_in_r²SCAN_eV": 0.87}, {"from": "free Hhfac's O bonded to C", "eV": {"r²SCAN": -2.53, "HSE06": -2.6, "PBEsol": -2.53}, "initial-state_part_in_r²SCAN_eV": -1.39, "final-state_part_in_r²SCAN_eV": -1.14}], "in_r²SCAN": {"bader_charge_without_and_with_the_hole_e": [-1.21, -0.71], "species'_gain_of_bader_electrons_with_the_hole": 0.22, "correction_for_the_hole's_images_already_included_eV": 2.78}}, {"line": "C 1s", "atom": "C6", "which_is": "C in Hhfac, bonded to 3 F and C", "atoms_like_it_with_itself": 2, "bond_lengths_ang": {"F": [1.33, 1.34, 1.36], "C": [1.55]}, "height_over_the_clean_face's_outermost_heavy_atom_ang": 1.0, "binding_energy_eV": {"r²SCAN": 296.8, "HSE06": 297.06, "PBEsol": 296.58}, "shifts": [{"from": "free Hhfac's C bonded to 3 F and C (the one at 299.11 eV in r²SCAN, 1.34, 1.34, 1.34 and 1.52 Å from its heavy neighbours)", "eV": {"r²SCAN": -2.31, "HSE06": -2.31, "PBEsol": -2.31}, "initial-state_part_in_r²SCAN_eV": -1.01, "final-state_part_in_r²SCAN_eV": -1.3}], "in_r²SCAN": {"bader_charge_without_and_with_the_hole_e": [1.83, 0.92], "species'_gain_of_bader_electrons_with_the_hole": 0.19, "range_of_the_like_atoms'_initial-state_shifts_from_this_one_eV": [0.0, 0.05], "correction_for_the_hole's_images_already_included_eV": 2.77}}, {"line": "C 1s", "atom": "C7", "which_is": "C in Hhfac, bonded to O and 2 C", "atoms_like_it_with_itself": 1, "bond_lengths_ang": {"O": [1.27], "C": [1.38, 1.54]}, "height_over_the_clean_face's_outermost_heavy_atom_ang": 1.2, "binding_energy_eV": {"r²SCAN": 291.92, "HSE06": 292.16, "PBEsol": 291.8}, "shifts": [{"from": "free Hhfac's C bonded to O and 2 C (the one at 294.47 eV in r²SCAN, 1.23, 1.43 and 1.54 Å from its heavy neighbours)", "eV": {"r²SCAN": -2.55, "HSE06": -2.57, "PBEsol": -2.56}, "initial-state_part_in_r²SCAN_eV": -1.14, "final-state_part_in_r²SCAN_eV": -1.41}], "in_r²SCAN": {"bader_charge_without_and_with_the_hole_e": [0.85, -0.32], "species'_gain_of_bader_electrons_with_the_hole": 0.24, "correction_for_the_hole's_images_already_included_eV": 2.73}}, {"line": "Hf 4f7/2", "atom": "Hf8", "which_is": "surface Hf bonded to 6 O, and to C of the species", "atoms_like_it_with_itself": 1, "bond_lengths_ang": {"O": [2.04, 2.08, 2.12, 2.15, 2.2, 2.2], "species C": [2.57]}, "height_over_the_clean_face's_outermost_heavy_atom_ang": -2.0, "binding_energy_eV": {"r²SCAN": 20.95, "HSE06": 20.94, "PBEsol": 20.59}, "shifts": [{"from": "the substrate's own line", "eV": {"r²SCAN": 0.09, "HSE06": 0.11, "PBEsol": 0.09}, "initial-state_part_in_r²SCAN_eV": 0.13, "final-state_part_in_r²SCAN_eV": -0.04}], "in_r²SCAN": {"bader_charge_without_and_with_the_hole_e": [2.62, 2.72], "correction_for_the_hole's_images_already_included_eV": 2.45}}, {"line": "O 1s", "atom": "O9", "which_is": "surface O bonded to 2 Hf, and to C of the species", "atoms_like_it_with_itself": 1, "bond_lengths_ang": {"Hf": [2.16, 2.2], "species C": [1.39]}, "height_over_the_clean_face's_outermost_heavy_atom_ang": -1.0, "binding_energy_eV": {"r²SCAN": 536.25, "HSE06": 536.26, "PBEsol": 536.32}, "shifts": [{"from": "the substrate's own line", "eV": {"r²SCAN": 1.51, "HSE06": 1.53, "PBEsol": 1.43}, "initial-state_part_in_r²SCAN_eV": 0.87, "final-state_part_in_r²SCAN_eV": 0.64}], "in_r²SCAN": {"bader_charge_without_and_with_the_hole_e": [-1.26, -0.74], "correction_for_the_hole's_images_already_included_eV": 2.56}}, {"line": "O 1s", "atom": "O10", "which_is": "surface O bonded to 2 H and Hf", "atoms_like_it_with_itself": 2, "bond_lengths_ang": {"H": [0.97, 1.0], "Hf": [2.33]}, "hydrogen_bonds": ["donated to O, 1.82 Å from the H"], "height_over_the_clean_face's_outermost_heavy_atom_ang": 0.3, "binding_energy_eV": {"r²SCAN": 538.17, "HSE06": 538.19, "PBEsol": 538.06}, "shifts": [{"from": "the substrate's own line", "eV": {"r²SCAN": 3.43, "HSE06": 3.47, "PBEsol": 3.18}, "initial-state_part_in_r²SCAN_eV": 1.62, "final-state_part_in_r²SCAN_eV": 1.81}], "in_r²SCAN": {"bader_charge_without_and_with_the_hole_e": [-1.32, -0.88], "correction_for_the_hole's_images_already_included_eV": 2.59}}, {"line": "Hf 4f7/2", "atom": "Hf11", "which_is": "surface Hf bonded to 6 O", "atoms_like_it_with_itself": 1, "bond_lengths_ang": {"O": [1.97, 2.09, 2.11, 2.11, 2.14, 2.24]}, "height_over_the_clean_face's_outermost_heavy_atom_ang": -2.3, "binding_energy_eV": {"r²SCAN": 20.93, "HSE06": 20.92, "PBEsol": 20.59}, "shifts": [{"from": "the substrate's own line", "eV": {"r²SCAN": 0.07, "HSE06": 0.09, "PBEsol": 0.09}, "initial-state_part_in_r²SCAN_eV": 0.0, "final-state_part_in_r²SCAN_eV": 0.07}], "in_r²SCAN": {"bader_charge_without_and_with_the_hole_e": [2.62, 2.76], "correction_for_the_hole's_images_already_included_eV": 2.37}}], "agreement_of_the_functionals": {"shifts_whose_sign_they_agree_on": 11, "shifts_whose_sign_they_disagree_on": 0, "other_shifts_within_0.1_eV_of_zero_in_one_or_more": 2, "their_mean_span": "0.08 eV, or 4% of the shifts' mean size"}, "clean_face's_top_atoms'_binding_energies_in_r²SCAN_eV": ["O bonded to 2 H and Hf, 0.0 Å deep: 537.98", "Hf bonded to 6 O, 2.1 Å deep: 21.13", "O bonded to H and Hf, 0.3 Å deep: 535.97", "O bonded to H and 2 Hf, 1.0 Å deep: 536.33", "Hf bonded to 7 O, 2.6 Å deep: 21.05", "O bonded to 3 Hf, 1.7 Å deep: 534.41", "O bonded to 4 Hf, 3.0 Å deep: 535.10", "O bonded to 3 Hf, 2.3 Å deep: 534.28"], "structure": {"about": "In Å, with z along the outward normal. The atoms with lines are numbered, and the rest of the species and the slab's nearest atoms follow.", "cell_ang": [[11.87, 0.0, 0.0], [-4.945, 11.033, 0.0], [0.0, 0.0, 24.0]], "atoms": ["C1 0.00 0.00 0.00", "F2 -3.31 3.42 0.96", "O3 0.96 0.76 0.71", "C4 -1.40 0.54 0.17", "O5 -0.78 2.54 1.29", "C6 0.10 -1.44 0.57", "C7 -1.65 1.72 0.85", "Hf8 -1.38 0.95 -2.37", "O9 0.32 -0.01 -1.36", "O10 -1.71 -5.72 -0.14", "Hf11 -1.88 -3.00 -2.73", "F -0.88 -2.25 0.08", "F -0.03 -1.44 1.90", "F 1.27 -2.00 0.26", "C -3.10 2.11 1.15", "F -4.00 1.44 0.40", "F -3.38 1.84 2.44", "H -2.21 -0.17 0.06", "H 0.45 1.45 1.21", "H -2.30 -4.95 -0.11", "H -0.78 -5.36 -0.14", "H 1.49 2.03 -0.19", "H -0.75 3.88 0.34", "O -1.82 -3.27 -4.68", "H -4.02 -1.06 -0.16", "O -0.31 0.08 -3.87", "O -0.03 2.52 -2.49", "O 0.15 -2.47 -2.59", "O -2.34 -1.01 -2.17", "O -3.14 -4.47 -1.91", "O -3.10 0.97 -3.61", "O -0.77 -4.83 -2.73", "O -2.46 2.77 -1.95", "Hf 1.40 -0.89 -3.01", "O -3.95 -2.57 -3.47", "Hf -1.98 -6.41 -2.34", "H 0.29 -6.74 -0.96", "H -6.33 1.48 -0.30", "O -0.26 -7.38 -1.44", "O -0.86 4.60 -0.33", "O 1.93 2.84 -0.57", "H -6.03 -0.04 -0.39", "O 0.88 -4.94 -0.76"]}, "run_times": ["the ground state of a slab in VASP, in PBEsol and then r²SCAN and then HSE06, with its answer to a field (159 atoms): 3,014 s on 16 vCPUs (AMD EPYC).", "a core hole of a slab in VASP, in PBEsol and then r²SCAN and then HSE06, 11 runs (159 atoms): 1,925 to 6,181 s each on 16 vCPUs (AMD EPYC, Intel Xeon)."]}